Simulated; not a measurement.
{"property": "migration barrier of a dopant or an impurity", "host": "WSe2", "host_structure": "bulk 2H", "guest": "Sn", "defect": "interstitial Sn", "charge": 2, "unpaired_electrons": 0, "choice_of_charge": "A rough first look in r²SCAN tried the charges +4, +2 and 0, and set aside +4 and 0, for which it had no lowest form that held its carriers. This one was taken as the only one left. It needn't be the stable one at a given Fermi level.", "definition": "The highest point of the lowest path that was found on which the guest can travel without end in at least one direction, counted from the defect's lowest form (a form is a relaxed local minimum), at a fixed charge and spin. As for diffusion in equilibrium, the path needn't pass through that form, though a guest that starts there has to get out of it first. The guest may take a host atom's site while that atom stays beside it (within 3.3 Å for the lowest form, unless the path has a lower one, and about 4.7 Å on the way, or 0.3 Å more in the larger cell). It leaves out the energy to form the defect, and any trapping at others.", "method": "Plane-wave PAW DFT in our DFT code, on the host's measured lattice (Schutte et al., 1987, doi:10.1016/0022-4596(87)90057-0), with the supercell fixed and all atoms free, but for one far atom in each layer, whose two coordinates along the layer were fixed to keep the layers in register. Forms were relaxed from many starts and joined by climbing-image elastic bands, in r²SCAN at 420 eV, in 72 sites with one mean-value k-point. The search then went on from its low forms and hops in 192 sites with one mean-value k-point. In all it took 56 relaxations and 20 bands in r²SCAN. r²SCAN's barrier is from single points on the deciding structures, at 520 eV with 2×2×2 k-points. HSE06's adds to each of those the change from r²SCAN to HSE06 in the 72-site cell, where both relaxed the forms and the bands. HSE06 had no search of its own. The barrier has no spin polarisation. Single points at 420 eV, with the searches' k-points, then tested the lowest form and the highest saddle against r²SCAN's triplet and, if that lay under 2.5 eV above, against a start with opposite spins. Warnings about magnetism can come from those. A charged cell has a uniform background, and no correction, which would nearly cancel in a barrier. There is no zero-point, thermal, spin–orbit or added dispersion term.", "known_errors": "Against measured barriers of interstitials, r²SCAN missed 13 in covalent semiconductors, mostly silicon, by 0.11 eV on average (at worst 0.75 too low); 5 of H, Li and He in TiO₂, SnO₂ and In₂O₃ by 0.42 eV on average (at worst 1.15 too low); and 10 loosely measured ones, most in nitrides, by 0.43 eV on average (at worst 1.15 too low). HSE06 did about as well. None was of a halogen or in HfO₂, ZrO₂ or Al₂O₃, and a measured barrier can include trapping or be along a harder direction. The search can miss a lower form or path. A second one, with other random starts and twice the effort, moved 3 of 97 barriers by over 0.1 eV. VASP, on the same structures, came within 0.02 eV of 18 r²SCAN barriers of closed-shell defects in hosts with a gap, on average, and 0.11 at worst.", "doubts": ["Some of these results are doubtful; see the notes after them."], "migration_barrier_eV": {"r2SCAN": 1.28, "HSE06": 1.25}, "r2SCAN_barrier_is_for_travel": "within the (0 0 1) plane", "directions": {"about": "These are r²SCAN's as relaxed, and those by extent count from form A. Directions and planes are in the conventional cell, and stand for their equivalents, which together may span more dimensions than one path does. All but the lowest had a lighter search, and so are upper bounds.", "r2SCAN_barriers_by_extent_of_travel_eV": {"within the (0 0 1) plane": 1.28}}, "path": {"about": "Structures and energies here are r²SCAN's as relaxed, before the final single points, and energies count from form A. A letter stands for all of a form's copies by symmetry, and a hop may be taken either way. Up to five of the lowest forms are listed, with those on the path. Other atoms than those named may lie well off their sites.", "forms": {"A": {"r2SCAN_energy_eV": 0.0, "is": "Sn between the sites. Nearest to the guest are 6 Se at 2.67 to 2.68 Å."}, "B": {"r2SCAN_energy_eV": 2.68, "is": "Sn between the sites. Nearest to the guest are 4 Se at 2.39 to 2.67 Å and 1 W at 2.67 Å."}, "C": {"r2SCAN_energy_eV": 4.16, "is": "Sn 0.9 Å from a site of W, with a displaced W atom 2.5 Å from it. Nearest to the guest are 2 W at 2.46 to 2.62 Å, 2 Se at 2.47 Å, 2 Se at 2.89 to 2.90 Å and 2 W at 3.04 to 3.05 Å."}}, "hops": [{"hop": 1, "between": ["A", "A"], "largest_moves": "Sn by 3.3 Å", "r2SCAN_energies_along_it_eV": [0.0, 0.14, 0.83, 1.28, 1.07, 0.44, 0.08, 0.0], "is_the_highest": true}], "a_sequence_of_hops_that_repeats": [1], "at_the_highest_saddle": "Nearest to the guest are 2 Se at 2.50 Å and 4 Se at 2.94 to 2.95 Å."}, "r2SCAN_as_relaxed_by_sites_in_the_supercell_eV": {"72": 1.54, "192": 1.28, "72, for the larger cell's form and saddle": 1.54}, "structures": {"about": "The cells are the host's measured ones. The atoms are those within 4.5 Å of the guest, in Å from it, as r²SCAN relaxed them. The saddle needn't lie beside the lowest form.", "space_group": "P6_3/mmc (194)", "conventional_cell_ang": [[3.282, 0.0, 0.0], [-1.641, 2.842, 0.0], [0.0, 0.0, 12.96]], "supercell_ang": [[13.128, 0.0, 0.0], [-6.564, 11.369, 0.0], [0.0, 0.0, 25.92]], "lowest_form": ["Sn 0.00 0.00 0.00", "Se 0.00 -1.99 -1.79", "Se 0.00 1.99 1.79", "Se 1.72 -1.00 1.79", "Se -1.72 -1.00 1.79", "Se 1.72 1.00 -1.79", "Se -1.72 1.00 -1.79", "W -1.66 -0.96 -3.39", "W 1.66 -0.96 -3.39", "W -1.66 0.96 3.39", "W 1.66 0.96 3.39", "W 0.00 -1.92 3.39", "W 0.00 1.92 -3.39", "Se -3.28 -1.89 -1.69", "Se 3.28 -1.89 -1.69", "Se -3.28 1.89 1.69", "Se 3.28 1.89 1.69", "Se 0.00 -3.79 1.69", "Se 0.00 3.79 -1.69"], "highest_saddle": ["Sn 0.00 0.00 0.00", "Se 0.00 1.30 -2.13", "Se 0.00 -1.31 2.13", "Se 1.63 1.75 1.72", "Se -1.64 1.75 1.72", "Se -1.63 -1.75 -1.72", "Se 1.63 -1.75 -1.72", "W 0.00 0.82 3.46", "W 0.00 -0.83 -3.46", "Se -3.25 1.07 -1.75", "Se 3.25 -1.08 1.75", "Se 3.25 1.07 -1.75", "Se -3.25 -1.08 1.75", "W -1.75 2.09 -3.56", "W 1.75 -2.09 3.55", "W 1.76 2.09 -3.56", "W -1.76 -2.09 3.56"]}, "notes_on_the_results": {"doubts": ["r²SCAN's barrier changed by -0.26 eV from the smaller supercell to the larger, so it may not be converged in the cell's size. The larger has twice as many layers but is only 15% wider, so the guest is hardly more dilute along them."]}, "warnings_in_any_run_including_those_set_aside": {"cutoff_below_recommended": "The cutoff of 420 eV is below the recommended 500 eV.", "changed_orbitals": "An atom's p, d or f electrons moved to other orbitals or atoms between two SCF runs.", "neb_end_point": "The last end point has a residual force of 0.0583 eV/Å, so the barrier from this end point is underestimated.", "lost_moment": "An atom or the cell lost its initial magnetic moment."}, "run_times": ["a first look at one charge, with several r²SCAN relaxations side by side, in our DFT code (73 atoms): 567 s on 16 vCPUs (AMD EPYC).", "a stretch of the search, which is many r²SCAN relaxations and elastic bands, in our DFT code (73 atoms): 5,610 s on 16 vCPUs (AMD EPYC).", "r²SCAN single point, in our DFT code, 2 runs (73 atoms): 28 to 33 s each on 16 vCPUs (AMD EPYC).", "a stretch of the search, which is many r²SCAN relaxations and elastic bands, in our DFT code (193 atoms): 5,485 s on 32 vCPUs (AMD EPYC).", "r²SCAN single point, at the higher cutoff and on the finer mesh, in our DFT code, 2 runs (193 atoms): 532 to 703 s each on 16 vCPUs (AMD EPYC).", "relaxations in r²SCAN and then in HSE06, in our DFT code (73 atoms): 152 s on 16 vCPUs (AMD EPYC).", "elastic bands in r²SCAN and then in HSE06, with their ends' relaxations, in our DFT code (73 atoms): 846 s on 16 vCPUs (AMD EPYC).", "HSE06 single point, in our DFT code (73 atoms): 131 s on 16 vCPUs (AMD EPYC).", "r²SCAN single points that test a closed shell against spin-polarised states, in our DFT code (193 atoms): 696 s on 32 vCPUs (AMD EPYC).", "r²SCAN and HSE06 single points that test a closed shell against spin-polarised states, in our DFT code, 2 runs (73 atoms): 739 to 839 s each on 16 vCPUs (AMD EPYC)."]}